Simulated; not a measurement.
{"formula": "CdZnO2", "space_group": "Pmn2_1", "property": "lattice thermal conductivity", "of": {"temperature_K": 300}, "method": {"name": "the phonons' Boltzmann equation with three-phonon, four-phonon and isotope scattering, and wave-like tunnelling between branches, on forces from r²SCAN", "program": "The DFT code, phono3py 4.13 and FourPhonon 1.3, with our own scripts for the force constants", "known_error": "In our test of r²SCAN near 300 K on 44 crystals that are bonded in three dimensions, it lay typically 13% above single crystals' measured values and 50% above polycrystals', and one in ten was off by a factor of 2."}, "notes": ["Cd and Zn are ordered here on sites with like surroundings, over which a real sample may mix them at random. The conductivity is the ordered model's. Scattering by disorder is left out, so the disordered alloy's may be several times lower, above all where it mixes unlike masses.", "The conductivity is a mean over directions, for the perfect lattice as it is at 0 K, whether or not that survives to this temperature.", "The force constants were fitted to the forces in 178 randomly displaced supercells, with Born charges found by perturbation theory with r²SCAN.", "The strongest bonds set the cubic forces' share, which says little of a loosely held atom.", "The carriers' medians are weighted by the heat that each mode carries, and that of the free path needn't be the product of the other two. These medians follow whichever modes still carry the heat, so more scattering can raise them.", "Branches are counted from the lowest at each wavevector.", "The phonons' mesh has 1,309 wavevectors, and a listed mode's share of the heat is that of all its equivalent wavevectors together. The modes nearest Γ also stand for the longer waves that the mesh misses, so their shares, and those of the lowest frequencies, depend on the mesh.", "Tunnelling between branches is in the conductivity, and is left out of the shares of the heat and of the medians.", "The grains' walls are taken to scatter every phonon. The values by axis within one grain include tunnelling.", "An element's sites are numbered in the order in which the structure lists them.", "Wavevectors q are in the reciprocal axes of the conventional cell.", "The remaining notes are on the crystal's structure and ground state.", "The gap of an oxide of Zn, Cd, In or tetravalent Sn in r²SCAN is often half the real one."], "caution": "The crystal's structure or ground state is in some doubt; see the notes after the results.", "structure": {"cell": {"a": 3.366, "b": 6.925, "c": 4.734}, "sites": [["Cd", "2a", 0, 0.1399, 0], ["Zn", "2a", 0, 0.6143, 0.0076], ["O", "2a", 0, 0.3991, 0.7321], ["O", "2a", 0, 0.8571, 0.7968]], "relaxed_in": "r²SCAN", "starting_structure": "a calculated one from the Alexandria database"}, "values": {"conductivity_W_per_m_K": 10, "conductivity_by_axis_W_per_m_K": {"a": 13, "b": 9.0, "c": 8.7}, "isotopically_pure_conductivity_W_per_m_K": 11, "conductivity_in_100_nm_grains_W_per_m_K": 6.7, "conductivity_by_axis_within_one_100_nm_grain_W_per_m_K": {"a": 8.8, "b": 5.7, "c": 5.5}, "frequency_below_which_heat_is_carried_in_100_nm_grains_cm-1": {"50%": 68, "90%": 167}, "percent_of_heat_by_the_lowest_three_branches_in_100_nm_grains": 50, "lattice_thermal_diffusivity_mm2_per_s": 4.1, "isochoric_heat_capacity_MJ_per_m3_K": 2.49, "heat_carriers": {"median_free_path_nm": 33, "median_speed_km_per_s": 2.2, "median_lifetime_ps": 16, "percent_of_heat_capacity_that_carries_half_the_heat": 2.4}, "frequency_below_which_heat_is_carried_cm-1": {"50%": 53, "90%": 145}, "percent_of_heat_by_frequency_cm-1": {"0 to 20": 9, "20 to 40": 22, "40 to 60": 26, "60 to 80": 13, "80 to 100": 8, "100 to 120": 7, "120 to 140": 4, "140 to 160": 3, "160 to 180": 3, "over 180": 5}, "percent_of_heat_by_branch": {"1": 17, "2": 28, "3": 18, "4": 8, "5": 4, "6": 5, "7 to 24": 20}, "modes_that_carry_the_most_heat": [{"branch": 2, "at": "q = (1/17, 0, 0)", "equivalent_wavevectors": 2, "frequency_cm-1": 17, "speed_km_per_s": 2.9, "lifetime_ps": 300, "percent_of_heat": 2.4}, {"branch": 2, "at": "q = (0, 1/7, 0)", "equivalent_wavevectors": 2, "frequency_cm-1": 22, "speed_km_per_s": 3.1, "lifetime_ps": 190, "percent_of_heat": 2.3}, {"branch": 3, "at": "q = (1/17, 0, 0)", "equivalent_wavevectors": 2, "frequency_cm-1": 29, "speed_km_per_s": 4.7, "lifetime_ps": 95, "percent_of_heat": 2.0}, {"branch": 3, "at": "q = (0, 1/7, 1/11)", "equivalent_wavevectors": 4, "frequency_cm-1": 53, "speed_km_per_s": 5.4, "lifetime_ps": 36, "percent_of_heat": 2.0}, {"branch": 2, "at": "q = (1/17, 1/7, 1/11)", "equivalent_wavevectors": 8, "frequency_cm-1": 32, "speed_km_per_s": 3.0, "lifetime_ps": 60, "percent_of_heat": 1.9}, {"branch": 3, "at": "q = (1/17, 0, 1/11)", "equivalent_wavevectors": 4, "frequency_cm-1": 45, "speed_km_per_s": 4.6, "lifetime_ps": 38, "percent_of_heat": 1.5}, {"branch": 3, "at": "q = (0, 1/7, 0)", "equivalent_wavevectors": 2, "frequency_cm-1": 35, "speed_km_per_s": 5.0, "lifetime_ps": 47, "percent_of_heat": 1.4}, {"branch": 3, "at": "q = (1/17, 1/7, 0)", "equivalent_wavevectors": 4, "frequency_cm-1": 43, "speed_km_per_s": 4.5, "lifetime_ps": 36, "percent_of_heat": 1.4}], "heat_capacity_weighted_anharmonic_linewidth_percent_of_frequency": 1.2, "cubic_forces_at_classical_thermal_displacements_percent_of_harmonic": 23, "four_phonon_percent_of_heat_carrying_phonons_scattering": 13, "tunnelling_percent_of_conductivity": 1}, "ground_state": {"method": "r²SCAN", "program": "dft", "energy_above_hull_meV_per_atom": 66, "magnetic_order": "none"}, "notes_on_the_results": {"notes": ["The conductivity would be 17% higher without four-phonon scattering, and 4% lower in the relaxation-time approximation.", "Our own correction for the longest sound waves, which phono3py's mesh samples poorly, gives 9% of the conductivity.", "By the fitted force constants, the lowest optical mode at Γ is 56 cm⁻¹, moving the atoms mostly along a, with 84% of its kinetic energy on Cd; and the lowest mode of the waves that double the cell, at q = (0, 1/2, 0), is 34 cm⁻¹, moving the atoms mostly along a, with 84% of its kinetic energy on Cd and 11% on O (10% on O2). Under 40 cm⁻¹ the fit can be off by tens of cm⁻¹, and can hide a weak instability. A mode can be low because its atoms are heavy, so these shares needn't show which atom is held most loosely.", "A separate calculation of its harmonic spectrum, by frozen waves, found no imaginary mode at its own wavevectors.", "The remaining notes are on the crystal's structure and ground state.", "Another structure of this formula, one from Alexandria in space group Pna2_1, lies 25 meV per atom below the crystal."]}, "run_times": {"this_property": ["Drawing of randomly displaced supercells: 2 s on 4 vCPUs (AMD EPYC).", "r²SCAN single point, 182 runs: from 8 s (32 atoms, 36 k-points) to 35 s (40 atoms, 45 k-points) on 16 vCPUs, summing to 49 min.", "r²SCAN DFPT permittivity and Born charges with their ground state (8 atoms, 336 k-points, further k-points of its own for the field's response): 53 s on 16 vCPUs (AMD EPYC).", "phono3py and FourPhonon, phonon Boltzmann transport with three-phonon scattering and randomly sampled four-phonon processes, after a fit of force constants to given forces (8 atoms, 1,309 three-phonon q-points): 2.9 min on 16 vCPUs (AMD EPYC).", "Together these used 14 vCPU-hours."]}}